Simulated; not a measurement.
{"material": "amorphous Zn₀.₈Ba₀.₂O₁ on 4H-SiC", "family": "amorphous insulators on GaN and silicon carbide", "design": {"channel": "4H-SiC", "host": "Zn", "guest": "Ba", "share": 0.2, "nitrogen": 0}, "what": "one periodic stack of amorphous Zn₀.₈Ba₀.₂O₁ and 4H-SiC(0001), with two interfaces", "formula": "Ba12Zn48C120H24O72Si120", "method": "Quenched from the melt with the learned potential PET-MAD, and partly relaxed in r²SCAN with the channel's inner planes held. The barriers use this stack's line-up, HSE06 edges for the channel, and dielectric-dependent PBE0 edges for the vibrating glass. The channel is two mirrored halves, whose backs are capped with hydrogen and face each other across a gap.", "check_against_measurements": {"summary": "Barriers for holes were compared with 18 photoemission values from three groups, mostly of simple oxides on GaN. A change of insulator within one group's values was 0.63 eV off, against 1.03 eV for predicting no change, but among the metal oxides alone it was hardly better than predicting no change. Barriers for electrons failed the same check (1.6 eV off, no better than no change), and oxynitrides, the interface's own dipole and the other properties are unchecked.", "properties": {"barrier for holes": {"bar": "missed, with an error in a change of 0.63 eV, where 0.5 was allowed and predicting no change gives 1.03", "least_change_taken_as_resolved": "0.65 eV"}}, "failed": {"barrier for electrons": "an error in a change of 1.63 eV, against a bar of 0.50 and 1.60 for predicting no change"}}, "known_limit": "Against 12 measured cases on GaN and SiC, ten of this method's conduction edges were within about 0.8 eV, as often high as low. MgO's was about 3 eV too low, and that of an oxide of Al and Ti 1.5 eV too high. So a change in the barrier for electrons between insulators was no better than predicting none.", "caveats": ["By our own rule, a cell is partly crystallised if its cations' strongest Bragg peak is over half a perfect crystal's. Glassy ones have 0.15 to 0.4 of it, and some lie between.", "The hybrid's gaps of these glasses can miss those of real films by about 2 eV either way. Silica's is 9.9 eV against a measured 8.9 (Afanas'ev and Stesmans, 2000), and MgO's barriers on GaN are 2.3 eV for holes and 0.1 for electrons, against a measured 1.2 and 2.8 (Supardan and colleagues, 2019)."], "quench_ps": 14.4, "partly_crystallised": false, "strongest_bragg_peak_of_the_cations": 0.202, "barriers_ev": {"electrons": -1.196, "holes": 1.641}, "r2scan_gap_at_one_k_point_ev": 1.397, "largest_force_left_ev_angstrom": 0.079, "structure_from_learned_potential": {"lattice_angstrom": [[9.228, 5.328, 0.0], [-9.228, 5.328, 0.0], [0.0, 0.0, 49.241]], "sites_fractional": [["Si", 0.0009, 0.4984, 0.5557], ["Si", 0.1642, 0.8298, 0.5552], ["Si", 0.9978, 0.9983, 0.5566], ["Si", 0.1685, 0.3356, 0.5589], ["Si", 0.333, 0.6672, 0.5561], ["Si", 0.3304, 0.1669, 0.5557], ["Si", 0.5012, 0.5013, 0.5575], ["Si", 0.6666, 0.8339, 0.555], ["Si", 0.4991, 0.0044, 0.5557], ["Si", 0.6654, 0.3331, 0.557], ["Si", 0.835, 0.6662, 0.5568], ["Si", 0.8317, 0.1678, 0.5575], ["C", 0.1669, 0.665, 0.5429], ["C", 0.331, 0.0001, 0.5433], ["C", 0.1646, 0.167, 0.5442], ["C", 0.3355, 0.5015, 0.5445], ["C", 0.4998, 0.8356, 0.5438], ["C", 0.4994, 0.3344, 0.5443], ["C", 0.6674, 0.6666, 0.5442], ["C", 0.8322, 0.0008, 0.5436], ["C", 0.6663, 0.1688, 0.5438], ["C", 0.8325, 0.4989, 0.544], ["C", 0.9986, 0.8321, 0.5436], ["C", 0.0005, 0.3319, 0.5443], ["Si", 0.1667, 0.666, 0.505], ["Si", 0.3328, 0.0001, 0.5051], ["Si", 0.166, 0.167, 0.5058], ["Si", 0.3335, 0.4998, 0.5059], ["Si", 0.4999, 0.8337, 0.5053], ["Si", 0.4999, 0.3337, 0.5056], ["Si", 0.6667, 0.6663, 0.5055], ["Si", 0.8333, 0.0005, 0.5054], ["Si", 0.6669, 0.1674, 0.5055], ["Si", 0.833, 0.4996, 0.5055], ["Si", 0.9995, 0.833, 0.5054], ["Si", 0.0003, 0.3327, 0.5059], ["C", 0.1667, 0.5, 0.4927], ["C", 0.3333, 0.8333, 0.4927], ["C", 0.1667, 1.0, 0.4927], ["C", 0.3333, 0.3333, 0.4927], ["C", 0.5, 0.6667, 0.4927], ["C", 0.5, 0.1667, 0.4927], ["C", 0.6667, 0.5, 0.4927], ["C", 0.8333, 0.8333, 0.4927], ["C", 0.6667, 1.0, 0.4927], ["C", 0.8333, 0.3333, 0.4927], ["C", 0.0, 0.6667, 0.4927], ["C", 0.0, 0.1667, 0.4927], ["Si", 0.1667, 0.5, 0.4543], ["Si", 0.3333, 0.8333, 0.4543], ["Si", 0.1667, 1.0, 0.4543], ["Si", 0.3333, 0.3333, 0.4543], ["Si", 0.5, 0.6667, 0.4543], ["Si", 0.5, 0.1667, 0.4543], ["Si", 0.6667, 0.5, 0.4543], ["Si", 0.8333, 0.8333, 0.4543], ["Si", 0.6667, 1.0, 0.4543], ["Si", 0.8333, 0.3333, 0.4543], ["Si", 0.0, 0.6667, 0.4543], ["Si", 0.0, 0.1667, 0.4543], ["C", 0.1667, 0.6667, 0.4415], ["C", 0.3333, 0.0, 0.4415], ["C", 0.1667, 0.1667, 0.4415], ["C", 0.3333, 0.5, 0.4415], ["C", 0.5, 0.8333, 0.4415], ["C", 0.5, 0.3333, 0.4415], ["C", 0.6667, 0.6667, 0.4415], ["C", 0.8333, 0.0, 0.4415], ["C", 0.6667, 0.1667, 0.4415], ["C", 0.8333, 0.5, 0.4415], ["C", 0.0, 0.8333, 0.4415], ["C", 0.0, 0.3333, 0.4415], ["Si", 0.1667, 0.6667, 0.4031], ["Si", 0.3333, 0.0, 0.4031], ["Si", 0.1667, 0.1667, 0.4031], ["Si", 0.3333, 0.5, 0.4031], ["Si", 0.5, 0.8333, 0.4031], ["Si", 0.5, 0.3333, 0.4031], ["Si", 0.6667, 0.6667, 0.4031], ["Si", 0.8333, 0.0, 0.4031], ["Si", 0.6667, 0.1667, 0.4031], ["Si", 0.8333, 0.5, 0.4031], ["Si", 0.0, 0.8333, 0.4031], ["Si", 0.0, 0.3333, 0.4031], ["C", 1.0, 0.5, 0.3905], ["C", 0.1667, 0.8333, 0.3905], ["C", 0.0, 0.0, 0.3905], ["C", 0.1667, 0.3333, 0.3905], ["C", 0.3333, 0.6667, 0.3905], ["C", 0.3333, 0.1667, 0.3905], ["C", 0.5, 0.5, 0.3905], ["C", 0.6667, 0.8333, 0.3905], ["C", 0.5, 1.0, 0.3905], ["C", 0.6667, 0.3333, 0.3905], ["C", 0.8333, 0.6667, 0.3905], ["C", 0.8333, 0.1667, 0.3905], ["Si", 1.0, 0.5, 0.352], ["Si", 0.1667, 0.8333, 0.352], ["Si", 0.0, 0.0, 0.352], ["Si", 0.1667, 0.3333, 0.352], ["Si", 0.3333, 0.6667, 0.352], ["Si", 0.3333, 0.1667, 0.352], ["Si", 0.5, 0.5, 0.352], ["Si", 0.6667, 0.8333, 0.352], ["Si", 0.5, 1.0, 0.352], ["Si", 0.6667, 0.3333, 0.352], ["Si", 0.8333, 0.6667, 0.352], ["Si", 0.8333, 0.1667, 0.352], ["C", 0.1667, 0.6667, 0.3392], ["C", 0.3333, 0.0, 0.3392], ["C", 0.1667, 0.1667, 0.3392], ["C", 0.3333, 0.5, 0.3392], ["C", 0.5, 0.8333, 0.3392], ["C", 0.5, 0.3333, 0.3392], ["C", 0.6667, 0.6667, 0.3392], ["C", 0.8333, 0.0, 0.3392], ["C", 0.6667, 0.1667, 0.3392], ["C", 0.8333, 0.5, 0.3392], ["C", 0.0, 0.8333, 0.3392], ["C", 0.0, 0.3333, 0.3392], ["H", 0.1667, 0.6667, 0.3175], ["H", 0.3333, 0.0, 0.3175], ["H", 0.1667, 0.1667, 0.3175], ["H", 0.3333, 0.5, 0.3175], ["H", 0.5, 0.8333, 0.3175], ["H", 0.5, 0.3333, 0.3175], ["H", 0.6667, 0.6667, 0.3175], ["H", 0.8333, 0.0, 0.3175], ["H", 0.6667, 0.1667, 0.3175], ["H", 0.8333, 0.5, 0.3175], ["H", 0.0, 0.8333, 0.3175], ["H", 0.0, 0.3333, 0.3175], ["Si", 0.0027, 0.5033, 0.9996], ["Si", 0.1671, 0.8333, 0.9998], ["Si", 0.0023, 0.0006, 0.0002], ["Si", 0.1668, 0.3332, 0.0002], ["Si", 0.3303, 0.666, 0.0004], ["Si", 0.3398, 0.1692, 0.9998], ["Si", 0.4997, 0.5002, 0.9996], ["Si", 0.6669, 0.8337, 0.0004], ["Si", 0.5004, 0.9971, 0.0007], ["Si", 0.6681, 0.3344, 0.9988], ["Si", 0.8318, 0.6686, 0.9977], ["Si", 0.8343, 0.1706, 0.0002], ["C", 0.1665, 0.6682, 0.0131], ["C", 0.3341, 0.0002, 0.0127], ["C", 0.1698, 0.1669, 0.0123], ["C", 0.3325, 0.4998, 0.0127], ["C", 0.4997, 0.8311, 0.0131], ["C", 0.503, 0.3351, 0.0123], ["C", 0.6669, 0.6674, 0.0125], ["C", 0.835, 0.0023, 0.012], ["C", 0.6672, 0.1677, 0.0127], ["C", 0.8338, 0.5019, 0.0114], ["C", 0.9995, 0.8332, 0.0121], ["C", 0.0007, 0.3351, 0.0128], ["Si", 0.1665, 0.6669, 0.0512], ["Si", 0.3333, 0.0, 0.051], ["Si", 0.1674, 0.1665, 0.051], ["Si", 0.3332, 0.5, 0.051], ["Si", 0.4999, 0.8326, 0.0513], ["Si", 0.5008, 0.3337, 0.0509], ["Si", 0.6668, 0.6667, 0.0508], ["Si", 0.8336, 0.0004, 0.051], ["Si", 0.6669, 0.1673, 0.051], ["Si", 0.8331, 0.5005, 0.0504], ["Si", 0.9996, 0.833, 0.0507], ["Si", 1.0, 0.3338, 0.0511], ["C", 0.1667, 0.5, 0.0638], ["C", 0.3333, 0.8333, 0.0638], ["C", 0.1667, 1.0, 0.0638], ["C", 0.3333, 0.3333, 0.0638], ["C", 0.5, 0.6667, 0.0638], ["C", 0.5, 0.1667, 0.0638], ["C", 0.6667, 0.5, 0.0638], ["C", 0.8333, 0.8333, 0.0638], ["C", 0.6667, 1.0, 0.0638], ["C", 0.8333, 0.3333, 0.0638], ["C", 0.0, 0.6667, 0.0638], ["C", 0.0, 0.1667, 0.0638], ["Si", 0.1667, 0.5, 0.1023], ["Si", 0.3333, 0.8333, 0.1023], ["Si", 0.1667, 1.0, 0.1023], ["Si", 0.3333, 0.3333, 0.1023], ["Si", 0.5, 0.6667, 0.1023], ["Si", 0.5, 0.1667, 0.1023], ["Si", 0.6667, 0.5, 0.1023], ["Si", 0.8333, 0.8333, 0.1023], ["Si", 0.6667, 1.0, 0.1023], ["Si", 0.8333, 0.3333, 0.1023], ["Si", 0.0, 0.6667, 0.1023], ["Si", 0.0, 0.1667, 0.1023], ["C", 0.1667, 0.6667, 0.1151], ["C", 0.3333, 0.0, 0.1151], ["C", 0.1667, 0.1667, 0.1151], ["C", 0.3333, 0.5, 0.1151], ["C", 0.5, 0.8333, 0.1151], ["C", 0.5, 0.3333, 0.1151], ["C", 0.6667, 0.6667, 0.1151], ["C", 0.8333, 0.0, 0.1151], ["C", 0.6667, 0.1667, 0.1151], ["C", 0.8333, 0.5, 0.1151], ["C", 0.0, 0.8333, 0.1151], ["C", 0.0, 0.3333, 0.1151], ["Si", 0.1667, 0.6667, 0.1534], ["Si", 0.3333, 0.0, 0.1534], ["Si", 0.1667, 0.1667, 0.1534], ["Si", 0.3333, 0.5, 0.1534], ["Si", 0.5, 0.8333, 0.1534], ["Si", 0.5, 0.3333, 0.1534], ["Si", 0.6667, 0.6667, 0.1534], ["Si", 0.8333, 0.0, 0.1534], ["Si", 0.6667, 0.1667, 0.1534], ["Si", 0.8333, 0.5, 0.1534], ["Si", 0.0, 0.8333, 0.1534], ["Si", 0.0, 0.3333, 0.1534], ["C", 1.0, 0.5, 0.1661], ["C", 0.1667, 0.8333, 0.1661], ["C", 0.0, 0.0, 0.1661], ["C", 0.1667, 0.3333, 0.1661], ["C", 0.3333, 0.6667, 0.1661], ["C", 0.3333, 0.1667, 0.1661], ["C", 0.5, 0.5, 0.1661], ["C", 0.6667, 0.8333, 0.1661], ["C", 0.5, 1.0, 0.1661], ["C", 0.6667, 0.3333, 0.1661], ["C", 0.8333, 0.6667, 0.1661], ["C", 0.8333, 0.1667, 0.1661], ["Si", 1.0, 0.5, 0.2045], ["Si", 0.1667, 0.8333, 0.2045], ["Si", 0.0, 0.0, 0.2045], ["Si", 0.1667, 0.3333, 0.2045], ["Si", 0.3333, 0.6667, 0.2045], ["Si", 0.3333, 0.1667, 0.2045], ["Si", 0.5, 0.5, 0.2045], ["Si", 0.6667, 0.8333, 0.2045], ["Si", 0.5, 1.0, 0.2045], ["Si", 0.6667, 0.3333, 0.2045], ["Si", 0.8333, 0.6667, 0.2045], ["Si", 0.8333, 0.1667, 0.2045], ["C", 0.1667, 0.6667, 0.2173], ["C", 0.3333, 0.0, 0.2173], ["C", 0.1667, 0.1667, 0.2173], ["C", 0.3333, 0.5, 0.2173], ["C", 0.5, 0.8333, 0.2173], ["C", 0.5, 0.3333, 0.2173], ["C", 0.6667, 0.6667, 0.2173], ["C", 0.8333, 0.0, 0.2173], ["C", 0.6667, 0.1667, 0.2173], ["C", 0.8333, 0.5, 0.2173], ["C", 0.0, 0.8333, 0.2173], ["C", 0.0, 0.3333, 0.2173], ["H", 0.1667, 0.6667, 0.2391], ["H", 0.3333, 0.0, 0.2391], ["H", 0.1667, 0.1667, 0.2391], ["H", 0.3333, 0.5, 0.2391], ["H", 0.5, 0.8333, 0.2391], ["H", 0.5, 0.3333, 0.2391], ["H", 0.6667, 0.6667, 0.2391], ["H", 0.8333, 0.0, 0.2391], ["H", 0.6667, 0.1667, 0.2391], ["H", 0.8333, 0.5, 0.2391], ["H", 0.0, 0.8333, 0.2391], ["H", 0.0, 0.3333, 0.2391], ["Zn", 0.256, 0.4167, 0.6946], ["Zn", 0.9915, 0.9893, 0.8425], ["Ba", 0.3947, 0.6596, 0.8744], ["O", 0.3523, 0.4187, 0.8213], ["O", 0.1818, 0.6481, 0.6467], ["O", 0.4224, 0.2715, 0.6466], ["O", 0.6283, 0.2751, 0.6926], ["O", 0.5343, 0.0285, 0.7445], ["O", 0.6304, 0.0649, 0.8196], ["O", 0.5032, 0.9896, 0.9679], ["O", 0.8364, 0.1795, 0.9662], ["O", 0.5144, 0.5049, 0.5916], ["O", 0.2081, 0.5718, 0.7815], ["Ba", 0.7475, 0.3011, 0.7923], ["Zn", 0.9963, 0.3568, 0.7366], ["Ba", 0.3899, 0.0695, 0.8449], ["Zn", 0.0836, 0.8181, 0.9087], ["O", 0.5202, 0.7502, 0.7865], ["O", 0.2321, 0.9442, 0.6403], ["O", 0.1955, 0.389, 0.7306], ["Zn", 0.639, 0.637, 0.7114], ["O", 0.673, 0.7022, 0.648], ["Zn", 0.6682, 0.8752, 0.6624], ["Zn", 0.6483, 0.6981, 0.7684], ["Zn", 0.6669, 0.0104, 0.9445], ["O", 0.4933, 0.5012, 0.9667], ["O", 0.8392, 0.2044, 0.8695], ["O", 0.8269, 0.9959, 0.9252], ["Zn", 0.4785, 0.3747, 0.7985], ["O", 0.2031, 0.0218, 0.9124], ["O", 0.8241, 0.6745, 0.9647], ["O", 0.865, 0.4673, 0.645], ["O", 0.3323, 0.7876, 0.8338], ["O", 0.6629, 0.3357, 0.591], ["Ba", 0.9459, 0.7449, 0.6605], ["Zn", 0.5014, 0.144, 0.9468], ["Zn", 0.3225, 0.8405, 0.6598], ["Zn", 0.1959, 0.9526, 0.7197], ["O", 0.2856, 0.1385, 0.7415], ["O", 0.9382, 0.789, 0.8419], ["O", 0.3487, 0.9529, 0.693], ["Zn", 0.6958, 0.2379, 0.8902], ["O", 0.1551, 0.3197, 0.9671], ["O", 0.6665, 0.8376, 0.9665], ["O", 0.6036, 0.5971, 0.8737], ["O", 0.8194, 0.1606, 0.5903], ["Zn", 0.3503, 0.3445, 0.7407], ["O", 0.123, 0.785, 0.744], ["O", 0.5924, 0.0977, 0.918], ["O", 0.1674, 0.8324, 0.9664], ["Zn", 0.2743, 0.4224, 0.9384], ["Ba", 0.3637, 0.7331, 0.7413], ["Zn", 0.296, 0.0794, 0.6701], ["O", 0.1634, 0.8218, 0.5882], ["O", 0.9833, 0.5774, 0.8094], ["O", 0.7892, 0.9299, 0.8585], ["O", 0.4974, 0.859, 0.6434], ["Zn", 0.4939, 0.3255, 0.6094], ["O", 0.8485, 0.0345, 0.6445], ["O", 0.336, 0.6777, 0.5898], ["O", 0.8489, 0.752, 0.7734], ["O", 0.4219, 0.5703, 0.9191], ["Zn", 0.3676, 0.5478, 0.7931], ["O", 0.3334, 0.1665, 0.5893], ["Zn", 0.1601, 0.3042, 0.8371], ["O", 0.0077, 0.0029, 0.9661], ["Zn", 0.1759, 0.607, 0.8205], ["O", 0.0032, 0.5045, 0.5887], ["Zn", 0.8414, 0.4939, 0.6082], ["Zn", 0.5933, 0.456, 0.8503], ["Zn", 0.4251, 0.1055, 0.7607], ["Zn", 0.5188, 0.3559, 0.6806], ["O", 0.4826, 0.4867, 0.7654], ["O", 0.6754, 0.0013, 0.6928], ["Zn", 0.6895, 0.6803, 0.6104], ["Zn", 0.3154, 0.9916, 0.6061], ["Zn", 0.8291, 0.0029, 0.6068], ["O", 0.9874, 0.1395, 0.8175], ["O", 0.1751, 0.1436, 0.8564], ["O", 0.5837, 0.2981, 0.87], ["O", 0.8082, 0.6179, 0.7075], ["O", 0.0115, 0.5093, 0.9664], ["O", 0.4499, 0.1832, 0.7955], ["O", 0.3221, 0.6633, 0.9671], ["O", 0.8319, 0.6581, 0.5905], ["O", 0.4921, 0.0087, 0.5893], ["O", 0.6407, 0.7848, 0.7323], ["Zn", 0.7909, 0.7595, 0.8716], ["O", 0.8807, 0.7529, 0.9067], ["Ba", 0.7019, 0.1871, 0.6418], ["Zn", 0.1661, 0.1531, 0.8941], ["O", 0.8751, 0.3962, 0.9088], ["Ba", 0.6385, 0.4966, 0.9224], ["Ba", 0.9538, 0.5721, 0.8658], ["O", 0.1116, 0.0038, 0.6888], ["Zn", 0.5031, 0.8517, 0.6056], ["O", 0.8977, 0.4672, 0.7483], ["Ba", 0.0282, 0.0497, 0.7727], ["Zn", 0.992, 0.1628, 0.9454], ["Zn", 0.505, 0.87, 0.8122], ["Ba", 0.3714, 0.5485, 0.6337], ["O", 0.3526, 0.1697, 0.9661], ["Zn", 0.0345, 0.4676, 0.6632], ["O", 0.1578, 0.3654, 0.6621], ["O", 0.1609, 0.695, 0.9065], ["Zn", 0.9095, 0.6828, 0.742], ["O", 0.8887, 0.1448, 0.7456], ["Zn", 0.0565, 0.6128, 0.7721], ["Zn", 0.0175, 0.3499, 0.8886], ["O", 0.9509, 0.3794, 0.6972], ["Zn", 0.85, 0.358, 0.9466], ["Zn", 0.8078, 0.428, 0.709], ["Zn", 0.8572, 0.6683, 0.8093], ["Ba", 0.1364, 0.162, 0.627], ["Zn", 0.8122, 0.0397, 0.89], ["O", 0.6748, 0.485, 0.8147], ["Zn", 0.7001, 0.9916, 0.735], ["Zn", 0.1684, 0.6705, 0.9449], ["O", 0.1832, 0.3453, 0.5913], ["O", 0.9852, 0.9891, 0.5894], ["Zn", 0.1832, 0.0072, 0.9506], ["O", 0.1313, 0.4595, 0.8549], ["O", 0.4584, 0.471, 0.6995], ["O", 0.6608, 0.8285, 0.5893], ["Zn", 0.8476, 0.8356, 0.9422], ["Zn", 0.8032, 0.0928, 0.8351], ["Ba", 0.958, 0.1287, 0.6933], ["Zn", 0.5483, 0.0765, 0.7051], ["Zn", 0.1574, 0.6616, 0.6086], ["O", 0.1142, 0.2776, 0.9127], ["O", 0.6685, 0.3285, 0.965], ["Zn", 0.4968, 0.6782, 0.9513]]}, "structure_after_r2scan": {"lattice_angstrom": [[9.228, 5.328, 0.0], [-9.228, 5.328, 0.0], [0.0, 0.0, 49.241]], "sites_fractional": [["Si", 0.0001, 0.4969, 0.5558], ["Si", 0.1632, 0.8285, 0.5553], ["Si", 0.9973, 0.9968, 0.5564], ["Si", 0.1677, 0.3336, 0.5589], ["Si", 0.3313, 0.6652, 0.556], ["Si", 0.3292, 0.1649, 0.5557], ["Si", 0.5, 0.4996, 0.5573], ["Si", 0.6657, 0.832, 0.5551], ["Si", 0.4986, 0.0032, 0.5559], ["Si", 0.6646, 0.3314, 0.5569], ["Si", 0.8344, 0.6648, 0.5569], ["Si", 0.8311, 0.1666, 0.5574], ["C", 0.1657, 0.6638, 0.543], ["C", 0.3307, 0.9987, 0.5434], ["C", 0.164, 0.1657, 0.5442], ["C", 0.3342, 0.4999, 0.5445], ["C", 0.4989, 0.8342, 0.544], ["C", 0.4985, 0.3327, 0.5443], ["C", 0.6669, 0.6652, 0.5442], ["C", 0.8314, 0.9994, 0.5437], ["C", 0.6656, 0.1673, 0.5438], ["C", 0.832, 0.4977, 0.5441], ["C", 0.9981, 0.8308, 0.5436], ["C", 1.0, 0.3308, 0.5444], ["Si", 0.1664, 0.6658, 0.5051], ["Si", 0.3327, 0.9998, 0.5052], ["Si", 0.1659, 0.1667, 0.5057], ["Si", 0.3332, 0.4995, 0.5059], ["Si", 0.4998, 0.8336, 0.5053], ["Si", 0.4997, 0.3334, 0.5056], ["Si", 0.6668, 0.6662, 0.5055], ["Si", 0.8332, 0.0003, 0.5054], ["Si", 0.6667, 0.1671, 0.5055], ["Si", 0.8329, 0.4994, 0.5056], ["Si", 0.9994, 0.8327, 0.5053], ["Si", 0.0002, 0.3325, 0.5059], ["C", 0.1667, 0.5, 0.4927], ["C", 0.3333, 0.8333, 0.4927], ["C", 0.1667, 1.0, 0.4927], ["C", 0.3333, 0.3333, 0.4927], ["C", 0.5, 0.6667, 0.4927], ["C", 0.5, 0.1667, 0.4927], ["C", 0.6667, 0.5, 0.4927], ["C", 0.8333, 0.8333, 0.4927], ["C", 0.6667, 1.0, 0.4927], ["C", 0.8333, 0.3333, 0.4927], ["C", 0.0, 0.6667, 0.4927], ["C", 0.0, 0.1667, 0.4927], ["Si", 0.1667, 0.5, 0.4543], ["Si", 0.3333, 0.8333, 0.4543], ["Si", 0.1667, 1.0, 0.4543], ["Si", 0.3333, 0.3333, 0.4543], ["Si", 0.5, 0.6667, 0.4543], ["Si", 0.5, 0.1667, 0.4543], ["Si", 0.6667, 0.5, 0.4543], ["Si", 0.8333, 0.8333, 0.4543], ["Si", 0.6667, 1.0, 0.4543], ["Si", 0.8333, 0.3333, 0.4543], ["Si", 0.0, 0.6667, 0.4543], ["Si", 0.0, 0.1667, 0.4543], ["C", 0.1667, 0.6667, 0.4415], ["C", 0.3333, 0.0, 0.4415], ["C", 0.1667, 0.1667, 0.4415], ["C", 0.3333, 0.5, 0.4415], ["C", 0.5, 0.8333, 0.4415], ["C", 0.5, 0.3333, 0.4415], ["C", 0.6667, 0.6667, 0.4415], ["C", 0.8333, 0.0, 0.4415], ["C", 0.6667, 0.1667, 0.4415], ["C", 0.8333, 0.5, 0.4415], ["C", 0.0, 0.8333, 0.4415], ["C", 0.0, 0.3333, 0.4415], ["Si", 0.1667, 0.6667, 0.4031], ["Si", 0.3333, 0.0, 0.4031], ["Si", 0.1667, 0.1667, 0.4031], ["Si", 0.3333, 0.5, 0.4031], ["Si", 0.5, 0.8333, 0.4031], ["Si", 0.5, 0.3333, 0.4031], ["Si", 0.6667, 0.6667, 0.4031], ["Si", 0.8333, 0.0, 0.4031], ["Si", 0.6667, 0.1667, 0.4031], ["Si", 0.8333, 0.5, 0.4031], ["Si", 0.0, 0.8333, 0.4031], ["Si", 0.0, 0.3333, 0.4031], ["C", 1.0, 0.5, 0.3905], ["C", 0.1667, 0.8333, 0.3905], ["C", 0.0, 0.0, 0.3905], ["C", 0.1667, 0.3333, 0.3905], ["C", 0.3333, 0.6667, 0.3905], ["C", 0.3333, 0.1667, 0.3905], ["C", 0.5, 0.5, 0.3905], ["C", 0.6667, 0.8333, 0.3905], ["C", 0.5, 1.0, 0.3905], ["C", 0.6667, 0.3333, 0.3905], ["C", 0.8333, 0.6667, 0.3905], ["C", 0.8333, 0.1667, 0.3905], ["Si", 1.0, 0.5, 0.352], ["Si", 0.1667, 0.8333, 0.352], ["Si", 0.0, 0.0, 0.352], ["Si", 0.1667, 0.3333, 0.352], ["Si", 0.3333, 0.6667, 0.352], ["Si", 0.3333, 0.1667, 0.352], ["Si", 0.5, 0.5, 0.352], ["Si", 0.6667, 0.8333, 0.352], ["Si", 0.5, 1.0, 0.352], ["Si", 0.6667, 0.3333, 0.352], ["Si", 0.8333, 0.6667, 0.352], ["Si", 0.8333, 0.1667, 0.352], ["C", 0.1667, 0.6667, 0.3392], ["C", 0.3333, 0.0, 0.3392], ["C", 0.1667, 0.1667, 0.3392], ["C", 0.3333, 0.5, 0.3392], ["C", 0.5, 0.8333, 0.3392], ["C", 0.5, 0.3333, 0.3392], ["C", 0.6667, 0.6667, 0.3392], ["C", 0.8333, 0.0, 0.3392], ["C", 0.6667, 0.1667, 0.3392], ["C", 0.8333, 0.5, 0.3392], ["C", 0.0, 0.8333, 0.3392], ["C", 0.0, 0.3333, 0.3392], ["H", 0.1667, 0.6667, 0.3175], ["H", 0.3333, 0.0, 0.3175], ["H", 0.1667, 0.1667, 0.3175], ["H", 0.3333, 0.5, 0.3175], ["H", 0.5, 0.8333, 0.3175], ["H", 0.5, 0.3333, 0.3175], ["H", 0.6667, 0.6667, 0.3175], ["H", 0.8333, 0.0, 0.3175], ["H", 0.6667, 0.1667, 0.3175], ["H", 0.8333, 0.5, 0.3175], ["H", 0.0, 0.8333, 0.3175], ["H", 0.0, 0.3333, 0.3175], ["Si", 0.0021, 0.5027, 0.9997], ["Si", 0.167, 0.8332, 0.0002], ["Si", 0.0028, 0.0011, 0.0006], ["Si", 0.1671, 0.3338, 0.0002], ["Si", 0.331, 0.6659, 0.0004], ["Si", 0.3398, 0.1701, 0.0002], ["Si", 0.4992, 0.5004, 0.9998], ["Si", 0.6663, 0.8333, 0.0005], ["Si", 0.5005, 0.9973, 0.0006], ["Si", 0.6694, 0.3348, 0.9993], ["Si", 0.8323, 0.6686, 0.9985], ["Si", 0.8348, 0.1704, 0.0004], ["C", 0.1667, 0.6677, 0.013], ["C", 0.3345, 0.0006, 0.0127], ["C", 0.1699, 0.1678, 0.0125], ["C", 0.3327, 0.4999, 0.0128], ["C", 0.4997, 0.8315, 0.0131], ["C", 0.5037, 0.3359, 0.0124], ["C", 0.6666, 0.6672, 0.0126], ["C", 0.8348, 0.0018, 0.0121], ["C", 0.6673, 0.1674, 0.0127], ["C", 0.8344, 0.5021, 0.0118], ["C", 1.0, 0.8337, 0.0125], ["C", 0.0011, 0.3351, 0.0128], ["Si", 0.1665, 0.6667, 0.0511], ["Si", 0.3334, 0.0, 0.051], ["Si", 0.1675, 0.1667, 0.051], ["Si", 0.3331, 0.4999, 0.051], ["Si", 0.4997, 0.8325, 0.0512], ["Si", 0.5009, 0.3339, 0.0509], ["Si", 0.6665, 0.6665, 0.0509], ["Si", 0.8335, 0.0002, 0.051], ["Si", 0.6668, 0.1671, 0.051], ["Si", 0.8333, 0.5004, 0.0505], ["Si", 0.9997, 0.833, 0.0509], ["Si", 0.0001, 0.3338, 0.0511], ["C", 0.1667, 0.5, 0.0638], ["C", 0.3333, 0.8333, 0.0638], ["C", 0.1667, 1.0, 0.0638], ["C", 0.3333, 0.3333, 0.0638], ["C", 0.5, 0.6667, 0.0638], ["C", 0.5, 0.1667, 0.0638], ["C", 0.6667, 0.5, 0.0638], ["C", 0.8333, 0.8333, 0.0638], ["C", 0.6667, 1.0, 0.0638], ["C", 0.8333, 0.3333, 0.0638], ["C", 0.0, 0.6667, 0.0638], ["C", 0.0, 0.1667, 0.0638], ["Si", 0.1667, 0.5, 0.1023], ["Si", 0.3333, 0.8333, 0.1023], ["Si", 0.1667, 1.0, 0.1023], ["Si", 0.3333, 0.3333, 0.1023], ["Si", 0.5, 0.6667, 0.1023], ["Si", 0.5, 0.1667, 0.1023], ["Si", 0.6667, 0.5, 0.1023], ["Si", 0.8333, 0.8333, 0.1023], ["Si", 0.6667, 1.0, 0.1023], ["Si", 0.8333, 0.3333, 0.1023], ["Si", 0.0, 0.6667, 0.1023], ["Si", 0.0, 0.1667, 0.1023], ["C", 0.1667, 0.6667, 0.1151], ["C", 0.3333, 0.0, 0.1151], ["C", 0.1667, 0.1667, 0.1151], ["C", 0.3333, 0.5, 0.1151], ["C", 0.5, 0.8333, 0.1151], ["C", 0.5, 0.3333, 0.1151], ["C", 0.6667, 0.6667, 0.1151], ["C", 0.8333, 0.0, 0.1151], ["C", 0.6667, 0.1667, 0.1151], ["C", 0.8333, 0.5, 0.1151], ["C", 0.0, 0.8333, 0.1151], ["C", 0.0, 0.3333, 0.1151], ["Si", 0.1667, 0.6667, 0.1534], ["Si", 0.3333, 0.0, 0.1534], ["Si", 0.1667, 0.1667, 0.1534], ["Si", 0.3333, 0.5, 0.1534], ["Si", 0.5, 0.8333, 0.1534], ["Si", 0.5, 0.3333, 0.1534], ["Si", 0.6667, 0.6667, 0.1534], ["Si", 0.8333, 0.0, 0.1534], ["Si", 0.6667, 0.1667, 0.1534], ["Si", 0.8333, 0.5, 0.1534], ["Si", 0.0, 0.8333, 0.1534], ["Si", 0.0, 0.3333, 0.1534], ["C", 1.0, 0.5, 0.1661], ["C", 0.1667, 0.8333, 0.1661], ["C", 0.0, 0.0, 0.1661], ["C", 0.1667, 0.3333, 0.1661], ["C", 0.3333, 0.6667, 0.1661], ["C", 0.3333, 0.1667, 0.1661], ["C", 0.5, 0.5, 0.1661], ["C", 0.6667, 0.8333, 0.1661], ["C", 0.5, 1.0, 0.1661], ["C", 0.6667, 0.3333, 0.1661], ["C", 0.8333, 0.6667, 0.1661], ["C", 0.8333, 0.1667, 0.1661], ["Si", 1.0, 0.5, 0.2045], ["Si", 0.1667, 0.8333, 0.2045], ["Si", 0.0, 0.0, 0.2045], ["Si", 0.1667, 0.3333, 0.2045], ["Si", 0.3333, 0.6667, 0.2045], ["Si", 0.3333, 0.1667, 0.2045], ["Si", 0.5, 0.5, 0.2045], ["Si", 0.6667, 0.8333, 0.2045], ["Si", 0.5, 1.0, 0.2045], ["Si", 0.6667, 0.3333, 0.2045], ["Si", 0.8333, 0.6667, 0.2045], ["Si", 0.8333, 0.1667, 0.2045], ["C", 0.1667, 0.6667, 0.2173], ["C", 0.3333, 0.0, 0.2173], ["C", 0.1667, 0.1667, 0.2173], ["C", 0.3333, 0.5, 0.2173], ["C", 0.5, 0.8333, 0.2173], ["C", 0.5, 0.3333, 0.2173], ["C", 0.6667, 0.6667, 0.2173], ["C", 0.8333, 0.0, 0.2173], ["C", 0.6667, 0.1667, 0.2173], ["C", 0.8333, 0.5, 0.2173], ["C", 0.0, 0.8333, 0.2173], ["C", 0.0, 0.3333, 0.2173], ["H", 0.1667, 0.6667, 0.2391], ["H", 0.3333, 0.0, 0.2391], ["H", 0.1667, 0.1667, 0.2391], ["H", 0.3333, 0.5, 0.2391], ["H", 0.5, 0.8333, 0.2391], ["H", 0.5, 0.3333, 0.2391], ["H", 0.6667, 0.6667, 0.2391], ["H", 0.8333, 0.0, 0.2391], ["H", 0.6667, 0.1667, 0.2391], ["H", 0.8333, 0.5, 0.2391], ["H", 0.0, 0.8333, 0.2391], ["H", 0.0, 0.3333, 0.2391], ["Zn", 0.2495, 0.4007, 0.6941], ["Zn", 0.9895, 0.965, 0.8423], ["Ba", 0.4094, 0.5995, 0.8677], ["O", 0.3416, 0.3951, 0.8199], ["O", 0.1736, 0.639, 0.6466], ["O", 0.4223, 0.2633, 0.6459], ["O", 0.6225, 0.2564, 0.693], ["O", 0.5243, 0.0005, 0.7438], ["O", 0.6248, 0.0311, 0.819], ["O", 0.5036, 0.9911, 0.9677], ["O", 0.8385, 0.1787, 0.9665], ["O", 0.5125, 0.5024, 0.5915], ["O", 0.1946, 0.5405, 0.7802], ["Ba", 0.7474, 0.2848, 0.7983], ["Zn", 0.9898, 0.3375, 0.7371], ["Ba", 0.393, 0.0364, 0.8446], ["Zn", 0.0787, 0.8196, 0.9107], ["O", 0.5079, 0.717, 0.7859], ["O", 0.2301, 0.9387, 0.6404], ["O", 0.1869, 0.362, 0.73], ["Zn", 0.628, 0.6141, 0.7119], ["O", 0.6693, 0.6912, 0.6479], ["Zn", 0.6635, 0.8636, 0.6614], ["Zn", 0.6427, 0.6709, 0.769], ["Zn", 0.6685, 0.0168, 0.9446], ["O", 0.4914, 0.5021, 0.9667], ["O", 0.844, 0.1653, 0.8705], ["O", 0.8277, 0.9998, 0.9262], ["Zn", 0.473, 0.3523, 0.7984], ["O", 0.2147, 0.0213, 0.9136], ["O", 0.8258, 0.6755, 0.9655], ["O", 0.8567, 0.4554, 0.645], ["O", 0.33, 0.7539, 0.8345], ["O", 0.6616, 0.3322, 0.591], ["Ba", 0.9372, 0.7298, 0.6617], ["Zn", 0.5003, 0.147, 0.9476], ["Zn", 0.317, 0.8298, 0.6593], ["Zn", 0.192, 0.9333, 0.7204], ["O", 0.2834, 0.1147, 0.7428], ["O", 0.9411, 0.7683, 0.8428], ["O", 0.3412, 0.9368, 0.6931], ["Zn", 0.7093, 0.2234, 0.8882], ["O", 0.1582, 0.3237, 0.967], ["O", 0.6655, 0.8369, 0.9666], ["O", 0.6208, 0.5457, 0.8753], ["O", 0.8185, 0.1589, 0.5903], ["Zn", 0.3454, 0.3189, 0.7388], ["O", 0.1157, 0.7606, 0.7439], ["O", 0.5995, 0.1151, 0.9188], ["O", 0.1669, 0.8319, 0.9668], ["Zn", 0.2875, 0.4216, 0.9387], ["Ba", 0.3566, 0.7126, 0.7404], ["Zn", 0.2866, 0.0645, 0.6711], ["O", 0.1628, 0.8208, 0.5884], ["O", 0.9843, 0.5618, 0.8096], ["O", 0.7619, 0.8828, 0.858], ["O", 0.4936, 0.8531, 0.643], ["Zn", 0.4921, 0.3231, 0.6087], ["O", 0.8423, 0.0268, 0.6438], ["O", 0.3325, 0.674, 0.5898], ["O", 0.8464, 0.7345, 0.7733], ["O", 0.4306, 0.571, 0.9177], ["Zn", 0.3539, 0.5137, 0.7897], ["O", 0.331, 0.1631, 0.5894], ["Zn", 0.1502, 0.2733, 0.8355], ["O", 0.0094, 0.0045, 0.9665], ["Zn", 0.1725, 0.5796, 0.8194], ["O", 0.0029, 0.5009, 0.589], ["Zn", 0.8403, 0.4902, 0.6079], ["Zn", 0.6221, 0.4267, 0.8485], ["Zn", 0.4287, 0.0869, 0.7615], ["Zn", 0.5225, 0.3445, 0.6792], ["O", 0.4743, 0.4589, 0.7644], ["O", 0.6679, 0.9778, 0.6933], ["Zn", 0.6869, 0.6761, 0.61], ["Zn", 0.3146, 0.9897, 0.6061], ["Zn", 0.8287, 0.9999, 0.6059], ["O", 0.9779, 0.1053, 0.8174], ["O", 0.1725, 0.1208, 0.8564], ["O", 0.6301, 0.2602, 0.8564], ["O", 0.7977, 0.596, 0.7078], ["O", 0.0086, 0.5078, 0.9664], ["O", 0.4536, 0.1644, 0.7963], ["O", 0.3244, 0.663, 0.9669], ["O", 0.8314, 0.6554, 0.5907], ["O", 0.493, 0.0079, 0.5898], ["O", 0.6324, 0.7609, 0.7332], ["Zn", 0.7911, 0.7288, 0.8717], ["O", 0.8789, 0.7617, 0.9085], ["Ba", 0.691, 0.1753, 0.6382], ["Zn", 0.1712, 0.1437, 0.8939], ["O", 0.8852, 0.3815, 0.9076], ["Ba", 0.6549, 0.5008, 0.927], ["Ba", 0.9889, 0.5738, 0.8683], ["O", 0.1036, 0.9883, 0.6904], ["Zn", 0.4999, 0.8464, 0.605], ["O", 0.8848, 0.4404, 0.7494], ["Ba", 0.0205, 0.0294, 0.7711], ["Zn", 0.9977, 0.166, 0.9455], ["Zn", 0.5004, 0.8379, 0.8118], ["Ba", 0.3622, 0.5384, 0.6322], ["O", 0.3523, 0.1732, 0.9665], ["Zn", 0.0267, 0.4548, 0.6625], ["O", 0.1534, 0.3561, 0.6615], ["O", 0.1545, 0.6962, 0.9082], ["Zn", 0.9024, 0.6617, 0.7418], ["O", 0.8825, 0.1235, 0.7445], ["Zn", 0.0471, 0.5895, 0.7717], ["Zn", 0.0168, 0.3207, 0.8878], ["O", 0.9543, 0.3749, 0.6978], ["Zn", 0.8535, 0.3526, 0.946], ["Zn", 0.8003, 0.4063, 0.71], ["Zn", 0.862, 0.6551, 0.8092], ["Ba", 0.1349, 0.1533, 0.6266], ["Zn", 0.8038, 0.9915, 0.8899], ["O", 0.6717, 0.4803, 0.8117], ["Zn", 0.6935, 0.9685, 0.7348], ["Zn", 0.1701, 0.6704, 0.9459], ["O", 0.182, 0.3407, 0.5915], ["O", 0.9851, 0.9865, 0.5893], ["Zn", 0.1849, 0.0077, 0.9516], ["O", 0.1258, 0.4293, 0.8536], ["O", 0.4495, 0.4446, 0.7003], ["O", 0.6592, 0.8255, 0.5895], ["Zn", 0.845, 0.8402, 0.9445], ["Zn", 0.7935, 0.0575, 0.8359], ["Ba", 0.9498, 0.1174, 0.6922], ["Zn", 0.5432, 0.0567, 0.7045], ["Zn", 0.1548, 0.6606, 0.6085], ["O", 0.1273, 0.2723, 0.913], ["O", 0.6728, 0.33, 0.9655], ["Zn", 0.4975, 0.6814, 0.95]]}, "definitions": "The barrier for holes is the channel's valence edge less the insulator's, and that for electrons is the insulator's conduction edge less the channel's. By our own rule, the glass's valence edge passes over one filled level for every 20 anions, which in oxides usually puts it 0.2 to 0.7 eV under the highest, and with nitrogen can put it further. Its conduction edge passes over up to as many empty levels that are spread over fewer than ten atoms.", "run_times": ["r²SCAN and HSE06 on the channel's crystal (8 atoms): 8 s on 16 vCPUs (Intel Xeon).", "melt, quench and vibrations of the glass with PET-MAD, 6 runs (130 atoms): 1,523 to 2,144 s each on 4 vCPUs (AMD EPYC, Intel Xeon).", "r²SCAN relaxation of the glass in the DFT code, 6 runs (130 atoms): 283 to 1,526 s each on 16 vCPUs (Intel Xeon).", "levels of the glass in the DFT code, once with HSE06 and twice with dielectric-dependent PBE0, 6 runs (130 atoms): 725 to 3,055 s each on 16 vCPUs (Intel Xeon).", "melt and quench of the insulator on the channel with PET-MAD, 10 runs (300 atoms): 898 to 1,646 s each on 16 vCPUs (AMD EPYC, Intel Xeon).", "r²SCAN relaxation of the stack in the DFT code, 10 runs (396 atoms): 366 to 791 s each on 16 vCPUs (AMD EPYC, Intel Xeon)."]}